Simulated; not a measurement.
{"fragment": "CHC", "formula": "C2H", "face": "Ni₂Al₃(10-11)", "about": "Part of a network of reactions for the thermal atomic layer deposition of Ni2Al3 on itself. The slab was cut from the crystal at rev-vdW-DF2's lattice (a = 4.023, c = 4.895 Å), and is 8.5 Å thick, with its lowest 56% of atoms held and Al outermost. In rev-vdW-DF2 it had the lowest surface energy of 27 endings of 9 low-index faces that aren't polar, each in its smallest cell, at chemical potentials midway between those of the film's equilibria with its two neighbouring solids. In rev-vdW-DF2's tests of this slab with Cl, CO and an adatom, a finer k-mesh than the energies' moved an energy of adsorption by up to 0.01 eV (0.9%), a wider cell (where the site was the same) by 0.01 eV (0.9%), and more held layers by 0.04 eV (2.9%), where the percentages are of those energies' mean size.", "method": "Plane-wave PAW DFT. rev-vdW-DF2 made the structures and vibrations, from starts that learned potentials proposed, and r²SCAN+rVV10, optB88-vdW and RPBE are single points on those structures. optB88-vdW is close kin to rev-vdW-DF2, so their agreement shows little, and RPBE has no dispersion, so it binds large fragments too weakly. A star marks what is adsorbed. Each fragment is alone in its cell on a clean face, where a film that grows is crowded and rough. Energies are electronic, with no zero-point energy unless they say so. The slab is Al60Ni30, with its lowest 50 atoms held, in a cell of 1.21 nm² by 25 Å, with a dipole correction. Its k-mesh is 2×2 shifted for structures and 3×3 for energies, which are extrapolated from a Gaussian smearing of 0.2 eV. Each energy had a search for lower electronic states. rev-vdW-DF2's also tested for a magnet, and the other methods have spin only where it found one. Free molecules and solids were relaxed in rev-vdW-DF2 too, in cells and meshes of their own, and each method has one cutoff for them and the slab. Atoms count as bonded within 1.22 times the sum of their covalent radii plus 0.1 Å, and hollows of different stacking aren't told apart. Wavenumbers are with the slab held still, so by the reduced mass the stretch of a bond to one of its atoms is too low, by up to about half where that atom is much the lighter.", "search": "The learned potential PET-MAD relaxed 40 starts, which were made by docking it at random sites. It then tried 16 changes to the lowest. Another learned potential relaxed 96 more starts. DFT relaxed 4 of the proposed structures.", "known_errors": ["Against 9 binding energies of H, O and small molecules on Ru, Rh and Ir, derived from measurements, the mean absolute error was 0.33 eV (29% of the mean size) in rev-vdW-DF2, 0.49 (43%) in r²SCAN+rVV10, 0.33 (29%) in optB88-vdW and 0.29 (25%) in RPBE. In rev-vdW-DF2, all of them were too strong. RPBE's error is mostly that of NH₃ and two alkanes, which it binds too weakly or not at all. In rev-vdW-DF2, 7 differences between them of over 0.2 eV (0.61 on average) were 25% off, and 100% had the right sign. So rev-vdW-DF2 missed our pass mark (0.2 eV and 25%, with differences under 50% off and 85% right in sign). Trends between faces are barely tested. No measured case had a halogen, a precursor or a large ligand, or was on Mo or a compound.", "A random 75 early fragments were searched again, about three times as hard and from another seed. In rev-vdW-DF2 that found a state over 0.1 eV lower (3% of a mean formation energy) in 6 of them, by at most 0.8 eV. The larger ones among them had had about 50 to 65 starts on PET-MAD, where later ones have 112."], "formation_energy_eV": {"reaction": "2 CH4(g) → CHC* + 3.5 H2(g)", "rev-vdW-DF2": 2.69, "r²SCAN+rVV10": 2.93, "optB88-vdW": 2.59, "RPBE": 3.24, "range": "0.65 eV, 23% of their mean size (0.34 eV without RPBE)", "signs": "agree"}, "in_rev-vdW-DF2": {"bonded": "C to 3 Al; C to 2 Al", "bonds_to_the_slab_Å": {"C1–Al(s)": [1.93, 2.06, 2.25], "C2–Al(s)": [1.98, 2.25]}, "own_bonds_Å": {"C1–C2": 1.4, "C2–H3": 1.1}, "bader_charge_e": -2.5, "bader_charges_e": {"C1": -1.62, "C2": -0.92, "H3": 0.04}, "work_function_eV": {"clean": 3.87, "with_it": 3.92}, "largest_move_of_a_slab_atom_Å": 0.51, "wavenumbers_cm-1": "261 306 372 426 513 636 1043 1249 2940", "poses_and_their_eV_above_it_on_the_structures_mesh": [["C to 3 Al; C to 2 Al", 0.0], ["C to 3 Al; C to 2 Al", 0.19], ["C to 4 Al and 1 Ni; C to 2 Al", 0.48], ["C to 4 Al and 1 Ni; C to 2 Al", 0.55]], "structure_Å": "C1 0.00 0.00 1.02; C2 1.10 0.65 1.58; H3 1.66 0.28 2.46; Al(s) 1.84 -0.71 -0.05; Al(s) -1.30 1.13 -0.10; Al(s) -0.80 -1.53 0.15; Al(s) 1.38 2.08 0.24"}, "run_times": ["a search for a fragment's poses with the learned potential PET-MAD (93 atoms): 284 s on 16 vCPUs (Intel Xeon).", "relaxations with a learned potential, and not DFT (93 atoms): 11 s on one shared H100.", "rev-vdW-DF2 relaxation of a slab, 5 runs (90 to 93 atoms): 31 to 95 s each on 16 vCPUs (AMD EPYC, Intel Xeon).", "rev-vdW-DF2 single point on a slab, with a search for lower electronic states, 3 runs (90 to 93 atoms): 43 to 650 s each on 16 vCPUs (AMD EPYC, Intel Xeon).", "r²SCAN+rVV10 single point on a slab, with a search for lower electronic states, 2 runs (90 to 93 atoms): 135 to 147 s each on 16 vCPUs (AMD EPYC).", "optB88-vdW single point on a slab, with a search for lower electronic states, 2 runs (90 to 93 atoms): 32 to 54 s each on 16 vCPUs (AMD EPYC, Intel Xeon).", "RPBE single point on a slab, with a search for lower electronic states, 2 runs (90 to 93 atoms): 42 to 84 s each on 16 vCPUs (AMD EPYC).", "rev-vdW-DF2 force constants of an adsorbate by finite differences in the DFT code (93 atoms): 517 s on 16 vCPUs (Intel Xeon)."]}